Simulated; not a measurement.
{"formula": "Hf2ZrCo2Pd2As4", "space_group": "Pm", "property": "altermagnetism and spin splitting", "method": {"name": "r²SCAN", "program": "dft", "known_error": "Its classing of a given order agreed with a second analysis for all 137 antiferromagnets in our tests, so it is as sure as the calculated order and structure."}, "notes": ["The values leave out spin–orbit coupling.", "The remaining notes are on the crystal's structure and ground state.", "r²SCAN puts the magnetic metals Cr, Fe and Co too low in energy beside many of their compounds, so one that has been made can seem unstable, most of all where that element is among its competing phases.", "r²SCAN can give a metal moments that are too large, or that the real one lacks, and can choose the wrong order."], "caution": "The crystal's structure or ground state is in some doubt; see the notes after the results.", "values": {"is_altermagnet": false, "largest_spin_moment_within_a_sphere_μB": 0.97}, "structure": {"cell": {"a": 6.495, "b": 3.898, "c": 7.332, "beta": 92.15}, "sites": [["Hf", "1a", 0, 0, 0], ["Hf", "1b", 0.4549, 0.5, 0.5256], ["Zr", "1a", 0.5106, 0, 0.1389], ["Co", "1a", 0.6081, 0, 0.7755], ["Co", "1b", 0.3486, 0.5, 0.8839], ["Pd", "1a", 0.1268, 0, 0.3935], ["Pd", "1b", 0.8242, 0.5, 0.2641], ["As", "1a", 0.2426, 0, 0.7198], ["As", "1a", 0.7379, 0, 0.4775], ["As", "1b", 0.2262, 0.5, 0.188], ["As", "1b", 0.7183, 0.5, 0.9156]], "relaxed_in": "r²SCAN", "starting_structure": "a calculated one from the Open Quantum Materials Database"}, "ground_state": {"method": "r²SCAN", "program": "dft", "energy_above_hull_meV_per_atom": 44, "magnetic_order": "antiferromagnetic", "kind_of_order_is_decided_in_this_method": false}, "notes_on_the_results": {"notes": ["In the calculated order, spins are parallel out to 6.49 Å, and opposed in all of the Co1–Co2 pairs at 6.97 Å and in all of the Co1–Co1 pairs at 7.33 Å. An element's sites are numbered as they come in the structure. The real crystal's pattern can be another.", "It isn't an altermagnet, since a translation takes one spin's atoms to the other's, which makes the two spins' bands the same at every k-point. None of the orders that were searched is one.", "The remaining notes are on the crystal's structure and ground state.", "The magnetic order is undecided, since the lowest states are too close to rank with confidence."]}}